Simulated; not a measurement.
{"formula": "Cu6Au2Ga", "space_group": "C2/m", "property": "orbital make-up of the electronic states", "method": {"name": "r²SCAN, with Löwdin's projections of the states", "program": "our DFT code", "known_error": "In our tests on 61 crystals, our DFT code and VASP agreed within 0.05 eV on a centre and 1 point on a share nine times in ten, but another choice of orbitals often changes a share by 10 to 60% of itself, and typically moves a centre by 0.1 eV, or by 0.3 for an early metal's d and 0.7 for a metal's p."}, "notes": ["Our DFT code projects the states on free atoms' orbitals, made orthogonal by Löwdin's method, and our own script averages over energy, so counts and shares are approximate.", "A shell's centre is the mean energy of the middle 80% of its filled states, over all its element's atoms, and its marks are the means around their 10% and 90% points. Its count includes its share of the bonds, so a formally empty shell has one too.", "Energies are from the Fermi level, and states are counted down to −12 eV, or −17 for Ga 4s and Ga 4p. A shell may have gaps between its marks, so its centre is a mean and needn't be a level. Weight in a distant band can pull a mark far out, and the centre too.", "Densities of states are of both spins, and are converged to about 5%, except beside narrow peaks and in dips. Those at the Fermi level are averaged over about 0.1 eV, so beside a steep edge they take in its tail.", "These states are calculated without spin–orbit coupling, which would split Au 5d."], "caution": "Some of these results are doubtful; see the notes after them.", "structure": {"cell": {"a": 7.659, "b": 4.979, "c": 6.598, "beta": 103.25}, "sites": [["Cu", "4i", 0.2489, 0, 0.4931], ["Cu", "8j", 0.0342, 0.2541, 0.6871], ["Au", "4i", 0.318, 0, 0.9133], ["Ga", "2a", 0, 0, 0]], "relaxed_in": "r²SCAN", "starting_structure": "a calculated one from the Alexandria database"}, "values": {"filled_shells": {"Cu 3d": {"electrons_per_atom": 9.8, "centre_eV": -2.96, "lower_mark_eV": -4.5, "upper_mark_eV": -1.9}, "Au 5d": {"electrons_per_atom": 9.7, "centre_eV": -5.04, "lower_mark_eV": -6.6, "upper_mark_eV": -2.7}, "Ga 4s": {"electrons_per_atom": 1.4, "centre_eV": -7.09, "lower_mark_eV": -9.9, "upper_mark_eV": -1.3}, "Ga 4p": {"electrons_per_atom": 2.7, "centre_eV": -4.12, "lower_mark_eV": -7.5, "upper_mark_eV": -0.5}}, "states_at_the_fermi_level_per_eV_per_atom": 0.27, "mean_states_per_eV_per_atom_in_ranges_from_the_fermi_level": {"−1.5 to 0 eV": 0.35, "−0.3 to 0 eV": 0.29, "0 to 0.3 eV": 0.27, "0 to 1.5 eV": 0.27}, "shares_at_the_fermi_level_percent": {"Cu 3d": 22, "Ga 4p": 19, "Au 5d": 7, "Ga 4s": 4, "the rest": 47}, "states_at_the_fermi_level_per_eV_per_atom_of_its_element": {"Cu 3d": 0.089, "Au 5d": 0.089, "Ga 4s": 0.11, "Ga 4p": 0.47}}, "ground_state": {"method": "r²SCAN", "program": "our DFT code", "energy_above_hull_meV_per_atom": 75, "magnetic_order": "none"}, "notes_on_the_results": {"notes": ["Within 1.5 eV of the Fermi level the density of states, per eV and atom and averaged over about 0.1 eV, is highest (0.53) at the lower end of that range. Within 1.5 eV of the Fermi level it is lowest (0.26) at +1.15 eV.", "The rest of the states lies in shells that aren't named, such as most elements' outer s, or in no orbital, as between the atoms. At the Fermi level it is so large that the named shells are a poor description. Most metals' empty p shells aren't projected on, so their neighbours' counts and shares take in part of that weight."]}, "run_times": {"this_property": ["Our DFT code, r²SCAN single point with density of states (9 atoms, 486 k-points, 2,560-point k-mesh for the density of states): 46 s on 16 vCPUs (AMD EPYC)."]}}